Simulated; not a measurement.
{"formula": "AlVO4", "space_group": "P-1", "property": "point defect", "of": {"defect": "Al on V's site", "site": ["V", "2i", 0.196, 0.1002, 0.8438]}, "method": {"name": "HSE06 supercell at one k-point, with the atoms held where r²SCAN left them after a search in PBEsol, and corrected for its size", "program": "VASP 6.6.1, with our DFT code for the band gap and the permittivities, and pydefect 0.10.1 for the correction", "known_error": "This sort of defect wasn't checked systematically, but donors' levels deeper than 0.1 eV were 0.3 eV from measured ones on average, and anion vacancies' 0.5 eV."}, "notes": ["The remaining notes are on the crystal's structure and ground state.", "In our tests on thirteen oxides of pentavalent V, the gap in r²SCAN was from 13% narrower than the measured one to 30% wider, and more often wider."], "caution": "Some of these results are doubtful; see the notes after them.", "values": {"stable_charges": null, "transition_levels": null}, "structure": {"cell": {"a": 6.523, "b": 7.744, "c": 9.12, "alpha": 96.21, "beta": 107.21, "gamma": 101.43}, "sites": [["Al", "2i", 0.0372, 0.1926, 0.4924], ["Al", "2i", 0.2509, 0.8003, 0.0918], ["Al", "2i", 0.4609, 0.383, 0.7101], ["V", "2i", 0.0029, 0.4963, 0.7552], ["V", "2i", 0.196, 0.1002, 0.8438], ["V", "2i", 0.4831, 0.1997, 0.3751], ["O", "2i", 0.0426, 0.2007, 0.9255], ["O", "2i", 0.0492, 0.0233, 0.6427], ["O", "2i", 0.0492, 0.349, 0.3522], ["O", "2i", 0.1553, 0.3684, 0.6741], ["O", "2i", 0.1594, 0.5976, 0.9319], ["O", "2i", 0.2486, 0.6353, 0.2365], ["O", "2i", 0.2529, 0.7972, 0.5326], ["O", "2i", 0.2577, 0.935, 0.9342], ["O", "2i", 0.3546, 0.2267, 0.5239], ["O", "2i", 0.3582, 0.0093, 0.246], ["O", "2i", 0.4562, 0.2427, 0.8612], ["O", "2i", 0.4778, 0.3818, 0.2852]], "relaxed_in": "r²SCAN", "starting_structure": "a calculated one from the Materials Project"}, "ground_state": {"method": "r²SCAN", "program": "our DFT code", "energy_above_hull_meV_per_atom": 0, "magnetic_order": "none"}, "notes_on_the_results": {"notes": ["Charges from +2 to −2 were calculated, in a supercell of 108 atoms whose images lie 10.7 Å apart. There, at one mean-value k-point, away from Γ, VASP relaxed 18 defect structures with PBEsol, and then, with r²SCAN, the best at each charge that the defect held. A relaxation stops, often at its first step in the second functional, once it is predicted to gain under 4 meV more in the first or 8 meV in the second, and that gain is counted. One that runs out of steps may have up to 50 meV left. The size correction (after Kumagai and Oba) uses a static permittivity of 7.8 to 9.4 by axis. Of three sites it is on the one that is lowest at a charge of −2, by 0.36 and 0.84 eV in PBEsol. Its other charges were started only there, and on another site its levels may differ.", "VASP then ran HSE06 on five of the defect's structures and on the perfect cell, with the atoms held. Those are the states that were stable in r²SCAN or might become so, and the hybrid hasn't tested any other charge. The valence-band top is the perfect cell's highest level, moved by r²SCAN's step from its k-point to the true top, and the gap of 4.7 eV is HSE06's by our DFT code.", "Its levels in HSE06 aren't settled, since not every run finished soundly.", "Counting from the valence-band top, the study from r²SCAN's energies, in the same gap, has (+1/−1) at 1.40 eV; (−1/−2) at 2.55 eV.", "These further numbers aren't settled. By HSE06's own states, at +1, 0, −1 and −2, (+1/0) lies 1.62 eV above the valence-band top, (0/−1) lies 1.70 eV above the valence-band top and (−1/−2) lies 2.25 eV below the conduction-band bottom."]}, "run_times": {"this_property": ["Our DFT code, r²SCAN single point (36 atoms, 24 k-points): 8 s on 16 vCPUs (AMD EPYC).", "Our DFT code, HSE06 single point with band energies (36 atoms, 12 k-points, bands at 4 k-points): 3.2 min on 16 vCPUs (AMD EPYC).", "Our DFT code, r²SCAN single point with band energies (36 atoms, 60 k-points, bands at 4 k-points): 13 s on 16 vCPUs (AMD EPYC).", "Our DFT code, r²SCAN DFPT Γ-point phonons, permittivity and Born charges with their ground state (36 atoms, 24 k-points, further k-points of its own for the field's response): 1.7 min on 16 vCPUs (AMD EPYC).", "pydefect, finite-size charge corrections, 21 runs: 2 to 3 s each on 4 vCPUs, summing to 44 s.", "Its runs, timed or not, include those on the perfect crystal, and the semilocal search for the defect's structures."]}}